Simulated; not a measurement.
{"formula": "LiVO2(TeO3)", "space_group": "P2_12_12_1", "property": "point defect", "of": {"defect": "F on O's site", "site": ["O", "4a", 0.1843, 0.6758, 0.0811]}, "method": {"name": "r²SCAN supercell at one k-point, searched from several starting structures in PBEsol, corrected for its size, and set against HSE06's band edges", "program": "VASP 6.6.1, with our DFT code for the band edges and the permittivity, and pydefect 0.10.1 for the correction"}, "notes": ["Only the nearest neighbours are listed, so longer bonds may be left out. In such a compound of V, HSE06's gap may be too wide as well as too narrow, and the levels' depths err with it. The edges' error also passes into the formation energies of charged states, and of those with a shallow or localised carrier.", "The remaining notes are on the crystal's structure and ground state.", "In a chromate or an alkali metal's vanadate, the gap in r²SCAN can be too wide, as four were by 15 to 23% in our tests."], "caution": "Some of these results are doubtful; see the notes after them.", "structure": {"cell": {"a": 5.132, "b": 8.331, "c": 9.577}, "sites": [["Li", "4a", 0.037, 0.1195, 0.0262], ["V", "4a", 0.0419, 0.4767, 0.1482], ["Te", "4a", 0.037, 0.1845, 0.6466], ["O", "4a", 0.1589, 0.508, 0.3094], ["O", "4a", 0.1647, 0.0238, 0.5312], ["O", "4a", 0.1843, 0.6758, 0.0811], ["O", "4a", 0.2156, 0.1006, 0.8077], ["O", "4a", 0.2124, 0.3244, 0.0897]], "relaxed_in": "r²SCAN", "starting_structure": "a calculated one from the Materials Project"}, "values": {"host_band_gap_eV": 4.02, "stable_charges": [1], "further_charges_may_be_stable": true, "transition_levels": [], "formation_energy_with_fermi_level_at_valence_band_top_eV": {"+1": -1.77}, "formation_energy_with_fermi_level_in_mid_gap_eV": 0.24, "growth_for_these_energies": {"favours_the_defect": "most", "chemical_potentials_from_elements_at_0_K_eV": {"F": -2.99, "O": -1.35}, "in_equilibrium_with": ["solid LiF from the Materials Project", "solid VO(TeO₃) from the Materials Project"]}}, "ground_state": {"method": "r²SCAN", "program": "our DFT code", "energy_above_hull_meV_per_atom": 0, "magnetic_order": "none"}, "notes_on_the_results": {"notes": ["Charges from +1 to −1 were calculated, in a supercell of 64 atoms whose images lie 9.8 Å apart. There, at one mean-value k-point, away from Γ, VASP relaxed twelve defect structures with PBEsol, and then, with r²SCAN, the best at each charge that the defect held. A relaxation stops, often at its first step in the second functional, once it is predicted to gain under 4 meV more in the first or 8 meV in the second, and that gain is counted. One that runs out of steps may have up to 50 meV left. The size correction (after Kumagai and Oba) uses a static permittivity of 11 to 21 by axis. Of three sites it is on the one that is lowest at a charge of +1, by 0.07 and 0.34 eV in PBEsol. Its other charges were started only there, and on another site its levels may differ. Of the five sites that O has, only three were calculated.", "Aligned by the mean electrostatic potential, HSE06's valence-band top lies 0.52 eV below r²SCAN's, and its conduction-band bottom 0.55 eV above r²SCAN's, whose gap is 2.95 eV with the supercell's settings. These values leave out spin–orbit coupling, which hardly changes the ground state's gap. Unless it is said below, a deep level stays put while those edges move, so its depth changes by that edge's shift.", "It isn't known whether the defect can turn negative.", "At a charge of +1, it has 1 V at 1.97 Å and 1 Te at 2.30 Å, where O had 1 V at 1.92 Å and 1 Te at 1.95 Å. At a charge of 0 the defect has the localised electron. 81% of its orbital is on one V, with 8% on one O nearby. The V's 4 bonds to O, of 1.65 to 2.01 Å, change by between −0.03 and +0.22 Å, and its bond to F, of 1.97 Å, shortens by 0.05 Å. Two other bonds of 2.46 to 2.57 Å, each between one O and one Te, shorten by between 0.22 and 0.59 Å.", "The following capture's numbers are only for information, and aren't settled, since the energy of one of its two charges isn't. At a charge of 0 the defect can capture a hole from the valence-band top, which frees 2.78 eV. The atoms then move, by 4.3 amu^½ Å in mass-weighted distance, and give 1.22 eV to phonons, so the emission peaks at 1.56 eV. Of that relaxation, 0.37 eV is the correction for the cell's size, mostly for the ions' polarisation beyond it. The motion and its forces are only those within the cell. By the forces that set off that motion, the phonons' mean energy is 59 meV, and so the Huang–Rhys factor is 21. That makes the band 0.63 eV wide at half its height in the cold, and 0.70 eV at 300 K. The two states' parabolas cross 0.50 eV up, which is the classical barrier to capture without light. Any error in HSE06's gap passes into these energies.", "At a charge of −1 the extra electrons spread widely from each of the search's usual starting structures that settled in PBEsol, whose conduction band lies too low. A DX centre isn't ruled out.", "An electron traps itself beside it by 1.24 eV, and in the perfect crystal by 1.10 eV, so the defect hardly binds it, and the energy and levels at a charge of 0 aren't counted.", "These numbers aren't settled, and are only for information. With the Fermi level at the valence-band top, the formation energy came out at 1.01 eV at a charge of 0. A localised carrier's energy is from an orbital of the distorted cell without it, and moves with its band edge from r²SCAN to HSE06. Counted from the valence-band top, the runs put the level (+1/0) at 2.78 eV.", "F₂ and O₂ are taken as no richer than at 1000 K and 1 bar, and all else is at 0 K. With the Fermi level less than 1.77 eV above the valence-band top its energy is below zero, so it would form until it had pushed the Fermi level back.", "The remaining notes are on the crystal's structure and ground state.", "Learned potentials relaxed some other structures of this formula and put them higher, and DFT didn't calculate them, so one may still be lower."], "on_the_method": {"known_error": "Twenty donors' levels were 0.15 eV from measured ones on average, but the seven deeper than 0.1 eV were 0.4 off and the worst 1.4; formation energies were 0.5 eV off for Schottky and Frenkel pairs, nearly all in halides, and a like calculation of neutral oxygen vacancies was 0.8 eV off."}}, "run_times": {"this_property": ["Our DFT code, r²SCAN single point (32 atoms, 24 k-points): 14 s on 4 vCPUs (Intel Xeon).", "Our DFT code, HSE06 single point (32 atoms, 45 k-points): 3.2 min on 16 vCPUs (Intel Xeon).", "Our DFT code, r²SCAN single point with band energies (32 atoms, 54 k-points, bands at 4 k-points): 7 s on 16 vCPUs (AMD EPYC).", "Our DFT code, r²SCAN DFPT Γ-point phonons, permittivity and Born charges with their ground state (32 atoms, 24 k-points, further k-points of its own for the field's response): 2.3 min on 16 vCPUs (Intel Xeon).", "pydefect, finite-size charge corrections, 14 runs: 2 to 4 s each on 4 vCPUs (AMD EPYC), summing to 40 s.", "Its runs, timed or not, include those on the perfect crystal, and any on an element, but not those behind its hull of competing phases."]}}